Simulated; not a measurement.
{"formula": "SbF5", "space_group": "C2/c", "property": "Seebeck coefficient against doping and temperature", "of": {"carriers": "electrons"}, "method": {"name": "Boltzmann equation at a constant relaxation time, on r²SCAN's bands with spin–orbit coupling and without rVV10", "program": "The DFT code and BoltzTraP2 26.3.1", "known_error": "In our only tests with gaps over 1 eV in r²SCAN, on three oxides and TiCoSb, whose gaps reach 2.2 eV, it fell short of all 14 measured coefficients, typically by a third."}, "notes": ["BoltzTraP2 interpolated the bands from 119 k-points that symmetry leaves distinct, and misses further points near the edges by about 1 meV.", "Each mass is that of one parabolic band with as many electrons and the same conductivity or Seebeck coefficient.", "The values without an axis are for grains of all orientations side by side. In so low a symmetry the axes are the conductivity's principal ones, which are found anew at each doping and temperature.", "While one sign of carrier conducts, the coefficient depends on how the relaxation time changes with energy, and not on its length. The second set of values has scattering in proportion to the density of states, which in doped crystals missed measurements by more, nearly always falling short, and sometimes had the wrong sign.", "The highest power factor is sought among the dopings of 10¹⁷ to 10²¹ per cm³ that give the coefficient the carriers' own sign, and leave the Fermi level within 0.5 eV of the gap.", "Doping only moves the Fermi level in the static crystal's bands, which is crude at 10²¹ per cm³. Phonon drag and polarons are left out, and whether the crystal can be so doped or so heated isn't calculated.", "The remaining notes are on the crystal's structure and ground state.", "The gap of a halide in r²SCAN+rVV10 is typically 25 to 35% too narrow, by our tests."], "caution": "The crystal's structure or ground state is in some doubt; see the notes after the results.", "structure": {"cell": {"a": 9.496, "b": 4.891, "c": 7.557, "beta": 113.87}, "sites": [["Sb", "4a", 0, 0, 0], ["F", "4e", 0, 0.1543, 0.25], ["F", "8f", 0.0925, 0.314, 0.959], ["F", "8f", 0.1924, 0.1523, 0.6382]], "relaxed_in": "r²SCAN+rVV10", "starting_structure": "a calculated one from the Alexandria database"}, "values": {"net_doping_per_cm3": [1e+18, 1e+19, 1e+20, 1e+21], "seebeck_coefficient_microvolt_per_K": {"300 K": [-471, -276, -108, -28], "600 K": [-562, -365, -179, -56], "900 K": [-617, -419, -228, -81]}, "seebeck_coefficient_with_scattering_by_density_of_states_microvolt_per_K": {"300 K": [-419, -228, -74, -11], "600 K": [-510, -314, -133, -23], "900 K": [-562, -364, -175, -36]}, "seebeck_coefficient_by_axis_microvolt_per_K": {"best conducting": {"300 K": [-472, -278, -110, -32], "600 K": [-565, -368, -182, -64], "900 K": [-623, -425, -235, -92]}, "second": {"300 K": [-470, -275, -107, -26], "600 K": [-560, -363, -177, -50], "900 K": [-613, -415, -224, -72]}, "third": {"300 K": [-469, -275, -107, -25], "600 K": [-560, -363, -177, -50], "900 K": [-613, -415, -224, -72]}}, "conductivity_over_relaxation_time_1e18_per_ohm_m_s": {"300 K": [0.033, 0.33, 3.2, 26], "600 K": [0.031, 0.31, 3.1, 25], "900 K": [0.03, 0.3, 2.9, 25]}, "conductivity_over_relaxation_time_by_axis_1e18_per_ohm_m_s": {"best conducting": {"300 K": [0.038, 0.38, 3.7, 33], "600 K": [0.037, 0.37, 3.6, 33], "900 K": [0.036, 0.36, 3.5, 33]}, "second": {"300 K": [0.031, 0.31, 2.9, 22], "600 K": [0.029, 0.29, 2.8, 22], "900 K": [0.027, 0.27, 2.6, 21]}, "third": {"300 K": [0.03, 0.3, 2.9, 22], "600 K": [0.028, 0.28, 2.7, 21], "900 K": [0.027, 0.26, 2.6, 20]}}, "fermi_level_above_the_conduction_band_bottom_eV": {"300 K": [-0.08, -0.01, 0.08, 0.38], "600 K": [-0.21, -0.09, 0.06, 0.37], "900 K": [-0.36, -0.18, 0.02, 0.36]}, "conductivity_mass_in_electron_masses": {"300 K": [0.86, 0.86, 0.89, 1.1], "600 K": [0.9, 0.9, 0.92, 1.1], "900 K": [0.94, 0.95, 0.97, 1.1]}, "seebeck_mass_in_electron_masses": {"300 K": [0.84, 0.84, 0.85, 0.95], "600 K": [0.85, 0.85, 0.86, 0.95], "900 K": [0.87, 0.87, 0.88, 0.94]}, "highest_power_factor_over_relaxation_time_1e10_W_per_m_K2_s": {"300 K": 3.8, "600 K": 10, "900 K": 18}, "doping_at_that_power_factor_per_cm3": {"300 K": 7e+19, "600 K": 2e+20, "900 K": 4e+20}, "seebeck_coefficient_at_that_power_factor_microvolt_per_K": {"300 K": -129, "600 K": -136, "900 K": -137}, "gap_of_these_bands_eV": 4.82}, "ground_state": {"method": "r²SCAN+rVV10", "program": "dft", "energy_above_hull_meV_per_atom": 0, "magnetic_order": "none"}, "notes_on_the_results": {"notes": ["The bands have a gap of 4.82 eV, against a gap of 4.81 eV without spin–orbit coupling.", "Within 0.3 eV of their bottom, the conduction bands have minima at Γ (one valley).", "The remaining notes are on the crystal's structure and ground state.", "The crystal's relaxation moved far from the starting structure."]}, "run_times": {"this_property": ["r²SCAN single point, 2 runs (12 atoms): 6 s (60 k-points) and 12 s (240 k-points) on 4 vCPUs (AMD EPYC).", "r²SCAN single point with band energies (12 atoms, 60 k-points, bands at 134 k-points): 7 s on 16 vCPUs (AMD EPYC).", "r²SCAN single point with band energies (12 atoms, 60 k-points, bands at 30 k-points): 8 s on 4 vCPUs (AMD EPYC).", "r²SCAN+SOC single point with band energies, 2 runs (12 atoms, 60 k-points): 11 s (bands at 73 k-points) and 16 s (bands at 86 k-points) on 16 vCPUs (AMD EPYC).", "BoltzTraP2, band interpolation and Boltzmann transport (12 atoms, 16 bands, 119 irreducible k-points): 8 s on 4 vCPUs (AMD EPYC).", "BoltzTraP2, band interpolation and search for valleys (12 atoms, 16 bands, 119 irreducible k-points): 3 s on 4 vCPUs (AMD EPYC).", "Together these used 12 vCPU-minutes."]}}